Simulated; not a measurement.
{"formula": "Cs2HfI2Br4", "space_group": "I4/mmm", "property": "band gap", "method": {"name": "HSE06, without phonons or spin–orbit coupling, but for the values that name the coupling", "program": "dft", "known_error": "In our tests on 150 semiconductors to which it gave 1 to 4 eV, HSE06 missed the measured gap by 0.3 eV on average, and was up to about 1 eV too narrow in ionic ones."}, "notes": ["The change that spin–orbit coupling makes to the gap is from HSE06 made self-consistent with it.", "In our tests on 16 gaps under 4 eV, HSE06 with the coupling was 0.2 eV narrower than measured on average, and it can be 1 eV narrower in an ionic crystal.", "Coordinates of k are in the reciprocal axes of the conventional cell."], "values": {"band_gap_eV": 3.61, "gap_type": "direct", "valence_top_at": "Γ", "conduction_bottom_at": "Γ", "least_direct_gap_eV": 3.61, "band_gap_with_spin_orbit_eV": 3.32, "least_direct_gap_with_spin_orbit_eV": 3.32}, "structure": {"cell": {"a": 7.854, "c": 11.019}, "sites": [["Cs", "4d", 0, 0.5, 0.25], ["Hf", "2a", 0, 0, 0], ["I", "4e", 0, 0, 0.2591], ["Br", "8h", 0.2347, 0.2347, 0]], "relaxed_in": "r²SCAN+rVV10", "starting_structure": "a calculated one from the Alexandria database"}, "ground_state": {"method": "r²SCAN+rVV10", "program": "dft", "energy_above_hull_meV_per_atom": 7, "band_gap_eV": 2.92, "band_gap_with_spin_orbit_eV": 2.65, "magnetic_order": "none"}, "notes_on_the_results": {"notes": ["The conduction bands are as low at the zone-boundary point k = (0.5, 0.5, 0), to within 0.01 eV."]}, "run_times": {"this_property": ["HSE06 single point with band energies (9 atoms, 3×3×3 k-mesh, bands at 6 k-points): 15 s on 16 vCPUs (Intel Xeon).", "HSE06 single point (9 atoms, 16 k-points): 13 s on 16 vCPUs (Intel Xeon).", "HSE06+SOC single point (9 atoms, 16 k-points): 27 s on 16 vCPUs (AMD EPYC).", "Together these used 15 vCPU-minutes."]}}